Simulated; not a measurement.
{"formula": "TaNiS3", "space_group": "P2_1/m", "property": "plasma frequency and Fermi velocity", "method": {"name": "r²SCAN+rVV10", "program": "The DFT code and BoltzTraP2 26.3.1", "known_error": "In our tests on 28 metals, its plasma frequencies missed the measured ones by 13% in the median and were mostly too high, most of all in the magnets Fe and FeSn, at 1.7 and 2.6 times the measured."}, "notes": ["BoltzTraP2 interpolated the bands from 303 irreducible k-points. The sums over the Fermi surface are at 300 K, without spin–orbit coupling. The plasma frequency is Drude's, unscreened. All electrons are taken to have one mean free path λ, which isn't calculated. Correlations that make electrons heavier are left out."], "structure": {"cell": {"a": 5.818, "b": 3.358, "c": 9.8, "beta": 99.18}, "sites": [["Ni", "2e", 0.1744, 0.25, 0.2622], ["Ta", "2e", 0.4948, 0.25, 0.8107], ["S", "2e", 0.2699, 0.25, 0.0466], ["S", "2e", 0.6753, 0.25, 0.6153], ["S", "2e", 0.7972, 0.25, 0.269]], "relaxed_in": "r²SCAN+rVV10", "starting_structure": "a calculated one from the Alexandria database"}, "values": {"plasma_frequency_eV": 2.27, "rms_fermi_velocity_1e5_m_per_s": 2.93, "resistivity_times_mean_free_path_1e-16_ohm_m2": 29.2, "lowest_plasma_frequency_eV": 1.47, "highest_plasma_frequency_eV": 3.08, "resistivity_times_mean_free_path_along_best_axis_1e-16_ohm_m2": 16.6, "resistivity_times_mean_free_path_along_worst_axis_1e-16_ohm_m2": 61.1}, "ground_state": {"method": "r²SCAN+rVV10", "program": "dft", "energy_above_hull_meV_per_atom": 105, "magnetic_order": "none"}, "notes_on_the_results": {"notes": ["The plasma frequency is 3.08 eV along b, 1.94 at 15° from a and 1.47 at 15° from the normal to the ab plane, with a root mean square of 2.27. On their own k-mesh, these sums have 0.43 states per eV and atom at the Fermi level.", "The resistivity times λ is 16.6 × 10⁻¹⁶ Ω m² along b, 38.3 at 16° from a and 61.1 at 16° from the normal to the ab plane, with a harmonic mean of 29.2."]}, "run_times": {"this_property": ["r²SCAN+rVV10 single point with band energies, 3 runs (10 atoms, 252 k-points): from 7 s (bands at 116 k-points) to 11 s (bands at 320 k-points) on 16 vCPUs (AMD EPYC), summing to 28 s.", "BoltzTraP2, band interpolation and Boltzmann transport, 2 runs (10 atoms, 6 bands): 3 s (116 irreducible k-points) and 3 s (303 irreducible k-points) on 4 vCPUs (AMD EPYC).", "Together these used 7.9 vCPU-minutes."]}}